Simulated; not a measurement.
{"formula": "BaMgInAl2", "space_group": "Imm2", "property": "plasma frequency and Fermi velocity", "method": {"name": "r²SCAN", "program": "The DFT code and BoltzTraP2 26.3.1", "known_error": "In our tests on 28 metals, its plasma frequencies missed the measured ones by 13% in the median and were mostly too high, most of all in the magnets Fe and FeSn, at 1.7 and 2.6 times the measured."}, "notes": ["BoltzTraP2 interpolated the bands from 258 irreducible k-points. The sums over the Fermi surface are at 300 K, without spin–orbit coupling. The plasma frequency is Drude's, unscreened. All electrons are taken to have one mean free path λ, which isn't calculated. Correlations that make electrons heavier are left out."], "structure": {"cell": {"a": 4.651, "b": 4.721, "c": 12.073}, "sites": [["Ba", "2a", 0, 0, 0], ["Mg", "2b", 0, 0.5, 0.2568], ["In", "2a", 0, 0, 0.6161], ["Al", "2a", 0, 0, 0.3845], ["Al", "2b", 0, 0.5, 0.7579]], "relaxed_in": "r²SCAN", "starting_structure": "a calculated one from the Alexandria database"}, "values": {"plasma_frequency_eV": 3.83, "rms_fermi_velocity_1e5_m_per_s": 6.44, "resistivity_times_mean_free_path_1e-16_ohm_m2": 23.6, "lowest_plasma_frequency_eV": 2.62, "highest_plasma_frequency_eV": 4.46, "resistivity_times_mean_free_path_along_best_axis_1e-16_ohm_m2": 17.7, "resistivity_times_mean_free_path_along_worst_axis_1e-16_ohm_m2": 41.1}, "ground_state": {"method": "r²SCAN", "program": "dft", "energy_above_hull_meV_per_atom": 31, "magnetic_order": "none"}, "notes_on_the_results": {"notes": ["The plasma frequency is 4.46 eV along a, 4.16 along b and 2.62 along c, with a root mean square of 3.83. On their own k-mesh, these sums have 0.36 states per eV and atom at the Fermi level.", "The resistivity times λ is 17.7 × 10⁻¹⁶ Ω m² along a, 21.6 along b and 41.1 along c, with a harmonic mean of 23.6."]}, "run_times": {"this_property": ["r²SCAN single point with band energies, 2 runs (5 atoms, 432 k-points): 19 s (bands at 110 k-points) and 31 s (bands at 258 k-points) on 4 vCPUs (AMD EPYC).", "r²SCAN single point with band energies (5 atoms, 432 k-points, bands at 320 k-points): 9 s on 16 vCPUs (Intel Xeon).", "BoltzTraP2, band interpolation and Boltzmann transport, 2 runs (5 atoms, 4 bands): 5 s (110 irreducible k-points) and 6 s (258 irreducible k-points) on 4 vCPUs (AMD EPYC).", "Together these used 6.5 vCPU-minutes."]}}